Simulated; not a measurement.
{"formula": "In4Se5S", "space_group": "C2/m", "property": "dielectric response", "method": {"name": "r²SCAN perturbation theory for the field, and r²SCAN+rVV10 finite displacements for the vibrations, at 0 K", "program": "dft", "known_error": "In our tests against measurements, in r²SCAN, electronic permittivities were typically 5% off (81 crystals)."}, "notes": ["HSE06, or a U, can also open a gap in a crystal that is really a metal, and an insulator's response then doesn't apply to it."], "caution": "The crystal's structure or ground state is in some doubt; see the notes after the results.", "structure": {"cell": {"a": 16.922, "b": 3.912, "c": 7.914, "beta": 106.48}, "sites": [["In", "4i", 0.1716, 0, 0.6199], ["In", "4i", 0.4952, 0, 0.2397], ["Se", "2a", 0, 0, 0], ["Se", "4i", 0.3334, 0, 0.1505], ["Se", "4i", 0.3399, 0, 0.6305], ["S", "2c", 0, 0, 0.5]], "relaxed_in": "r²SCAN+rVV10", "starting_structure": "a calculated one from the Alexandria database"}, "values": {"static_permittivity": null, "electronic_permittivity": null, "ionic_permittivity": null, "refractive_index": null, "principal_refractive_indices": null, "birefringence": null, "reflectance_below_the_gap": null, "electronic_polarisability_Å3_per_formula_unit": null, "static_permittivity_tensor": null, "electronic_permittivity_tensor": null, "born_charges_e": null, "infrared_active_frequencies_cm-1": null, "permittivity_that_each_adds": null, "other_optical_frequencies_cm-1": null, "highest_polar_longitudinal_frequency_cm-1": null}, "ground_state": {"method": "r²SCAN+rVV10", "program": "dft", "energy_above_hull_meV_per_atom": 65, "magnetic_order": "none"}, "notes_on_the_results": {"notes": ["No permittivity is given. In r²SCAN+rVV10 the crystal has no gap, so it screens a steady field completely.", "The crystal has no gap in r²SCAN+rVV10, and a separate run found one of 0.30 eV in HSE06.", "The remaining notes are on the crystal's structure and ground state.", "The ground state's bands, in r²SCAN+rVV10, touch or overlap only slightly, and that functional can close a real gap."]}}